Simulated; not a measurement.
{"formula": "Na2SnO3", "space_group": "C2/c", "property": "phonon spectrum", "method": {"name": "harmonic phonons by finite displacements in r²SCAN", "program": "The DFT code for the forces and phonopy 4.13 for the interpolation, with our own scripts for the force constants and sums", "known_error": "In our tests of r²SCAN on insulators without moments, the highest optical frequency at Γ, without any longitudinal shift, was typically 1.3% from the measured one (91 crystals) and the entropy at 298 K 1.2% (62), with nine in ten within about 6 and 4%, but one soft polar mode was 30% too low."}, "notes": ["The force constants are from frozen waves at 6 distinct wavevectors, on a superlattice that is at least 11 Å across.", "The LO–TO splitting is from Born charges and ε∞ found by perturbation theory with r²SCAN.", "The optical frequencies at Γ are without the shift of the longitudinal modes.", "The sums over the modes are given whether or not the crystal survives to each temperature, and leave out anharmonicity and thermal expansion.", "An instability between the calculated wavevectors could be missed, as could a weak one to a uniform strain.", "The Debye temperature is that of a Debye spectrum with the same mean frequency, and can lie far from the usual one, which rests on the sound waves.", "The dispersion's lines are in the reciprocal axes of the conventional cell, and run from Γ up to the wave that doubles the primitive cell. A point with * is interpolated, which is least sure for the lowest branches, and can make a real mode imaginary. At ζ = 0 the longitudinal modes have their shift for that direction.", "Wavevectors q are in the reciprocal axes of the conventional cell. After ≡ comes the shortest equivalent one.", "The values leave out spin–orbit coupling.", "The remaining notes are on the crystal's structure and ground state.", "The gap in r²SCAN is typically 20 to 30% too narrow, by our tests."], "values": {"has_imaginary_modes": false, "highest_frequency_cm-1": 605, "optical_frequencies_at_gamma_cm-1": [66, 67, 109, 114, 122, 137, 139, 139, 157, 159, 170, 183, 189, 194, 200, 206, 214, 220, 227, 231, 239, 243, 244, 262, 264, 269, 271, 273, 275, 276, 276, 282, 290, 322, 323, 329, 332, 344, 351, 354, 356, 363, 370, 380, 400, 403, 405, 408, 408, 412, 412, 412, 415, 466, 467, 467, 470, 472, 500, 501, 532, 532, 532, 533, 557, 566, 566, 567, 589], "highest_longitudinal_frequency_at_gamma_cm-1": 605, "frequencies_at_zone_boundary_cm-1": {"q = (0, 0, 1/2)": [43, 43, 45, 45, 82, 82, 114, 114, 137, 137, 150, 150, 175, 175, 176, 176, 204, 204, 209, 209, 221, 221, 234, 234, 248, 248, 266, 266, 270, 270, 275, 275, 276, 276, 296, 296, 323, 323, 332, 332, 349, 349, 356, 356, 364, 364, 395, 395, 403, 403, 410, 410, 412, 412, 413, 413, 465, 465, 472, 472, 500, 500, 532, 532, 534, 534, 561, 561, 566, 566, 592, 592], "q = (1, 0, 0) ≡ (0, 1, 0)": [96, 110, 111, 112, 123, 126, 127, 134, 146, 150, 157, 158, 169, 172, 173, 173, 181, 183, 185, 197, 197, 206, 209, 214, 221, 240, 240, 247, 248, 258, 259, 267, 272, 289, 294, 314, 320, 325, 330, 336, 337, 353, 355, 369, 373, 384, 404, 407, 409, 411, 414, 415, 425, 428, 449, 457, 460, 479, 480, 495, 501, 504, 512, 512, 537, 538, 541, 547, 572, 576, 584, 585], "q = (1/2, 1/2, 0)": [96, 109, 109, 115, 120, 126, 131, 136, 136, 151, 155, 157, 164, 170, 171, 176, 181, 183, 197, 199, 206, 207, 208, 213, 229, 232, 233, 241, 248, 251, 263, 270, 277, 285, 305, 308, 321, 325, 333, 333, 341, 346, 355, 365, 380, 383, 404, 408, 410, 411, 412, 416, 426, 432, 446, 456, 466, 476, 480, 492, 496, 505, 510, 523, 530, 540, 541, 547, 572, 576, 584, 585], "q = (1/2, 1/2, 1/2)": [104, 105, 110, 110, 116, 128, 132, 135, 135, 148, 157, 157, 162, 171, 172, 176, 178, 193, 195, 201, 202, 206, 213, 214, 223, 232, 235, 236, 248, 256, 261, 278, 279, 280, 295, 312, 320, 326, 331, 334, 336, 352, 354, 370, 374, 384, 405, 407, 410, 410, 411, 414, 433, 436, 445, 450, 467, 474, 482, 487, 498, 500, 513, 526, 531, 538, 544, 545, 575, 576, 581, 584], "q = (1, 0, 1/2) ≡ (0, 1, 1/2)": [104, 104, 111, 111, 120, 120, 132, 132, 150, 150, 156, 156, 170, 170, 173, 173, 179, 179, 198, 198, 205, 205, 210, 210, 229, 229, 237, 237, 253, 253, 264, 264, 280, 280, 307, 307, 325, 325, 332, 332, 341, 341, 365, 365, 379, 379, 407, 407, 410, 410, 411, 411, 436, 436, 448, 448, 468, 468, 488, 488, 494, 494, 520, 520, 538, 538, 544, 544, 578, 578, 579, 579]}, "dispersion_cm-1": {"(ζ, 0, 0)": {"ζ = 0": [0, 0, 0, 66, 67, 110, 114, 122, 139, 139, 141, 158, 159, 170, 183, 189, 194, 200, 206, 214, 220, 227, 232, 239, 243, 244, 262, 264, 269, 271, 273, 275, 276, 276, 282, 291, 322, 323, 329, 333, 344, 354, 356, 362, 363, 380, 397, 400, 403, 405, 408, 408, 412, 413, 415, 453, 466, 467, 467, 472, 500, 501, 532, 532, 532, 533, 557, 566, 566, 567, 589, 605], "ζ = 1/2*": [95, 106, 109, 112, 122, 130, 132, 134, 141, 146, 148, 154, 157, 165, 166, 170, 186, 187, 189, 193, 203, 216, 220, 225, 225, 229, 236, 247, 249, 250, 270, 276, 283, 289, 294, 297, 324, 326, 328, 333, 342, 343, 363, 363, 376, 377, 390, 393, 408, 411, 430, 430, 437, 439, 442, 444, 470, 474, 484, 487, 497, 504, 513, 519, 528, 538, 544, 549, 575, 577, 580, 585], "ζ = 1": [96, 110, 111, 112, 123, 126, 127, 134, 146, 150, 157, 158, 169, 172, 173, 173, 181, 183, 185, 197, 197, 206, 209, 214, 221, 240, 240, 247, 248, 258, 259, 267, 272, 289, 294, 314, 320, 325, 330, 336, 337, 353, 355, 369, 373, 384, 404, 407, 409, 411, 414, 415, 425, 428, 449, 457, 460, 479, 480, 495, 501, 504, 512, 512, 537, 538, 541, 547, 572, 576, 584, 585]}, "(0, ζ, 0)": {"ζ = 0": [0, 0, 0, 66, 67, 109, 119, 122, 137, 139, 143, 157, 159, 170, 183, 189, 195, 200, 206, 214, 220, 227, 231, 239, 244, 245, 262, 264, 269, 271, 273, 275, 276, 276, 283, 290, 322, 323, 330, 332, 344, 351, 354, 356, 370, 380, 389, 403, 405, 407, 408, 412, 412, 412, 413, 453, 466, 467, 470, 472, 500, 501, 532, 532, 532, 533, 557, 566, 566, 567, 589, 605], "ζ = 1/2*": [52, 66, 90, 112, 115, 122, 127, 130, 131, 136, 148, 155, 161, 163, 172, 182, 187, 192, 197, 207, 213, 224, 224, 229, 231, 241, 245, 246, 249, 255, 263, 275, 284, 290, 292, 302, 325, 326, 328, 330, 331, 353, 365, 370, 374, 375, 399, 402, 408, 409, 413, 416, 433, 438, 443, 444, 445, 461, 465, 481, 504, 507, 520, 526, 531, 537, 551, 566, 567, 571, 574, 599], "ζ = 1": [96, 110, 111, 112, 123, 126, 127, 134, 146, 150, 157, 158, 169, 172, 173, 173, 181, 183, 185, 197, 197, 206, 209, 214, 221, 240, 240, 247, 248, 258, 259, 267, 272, 289, 294, 314, 320, 325, 330, 336, 337, 353, 355, 369, 373, 384, 404, 407, 409, 411, 414, 415, 425, 428, 449, 457, 460, 479, 480, 495, 501, 504, 512, 512, 537, 538, 541, 547, 572, 576, 584, 585]}, "(0, 0, ζ)": {"ζ = 0": [0, 0, 0, 66, 67, 110, 114, 122, 137, 139, 139, 157, 170, 171, 183, 189, 194, 200, 206, 214, 220, 227, 233, 239, 243, 244, 262, 269, 270, 271, 273, 275, 276, 276, 282, 308, 322, 323, 329, 335, 344, 355, 355, 356, 363, 376, 380, 400, 403, 405, 408, 408, 412, 412, 413, 415, 466, 467, 469, 472, 500, 501, 532, 532, 532, 533, 557, 566, 566, 567, 589, 594], "ζ = 1/4*": [23, 23, 43, 59, 61, 111, 112, 115, 137, 137, 144, 155, 171, 173, 180, 183, 198, 205, 206, 212, 221, 225, 232, 238, 243, 248, 265, 268, 268, 271, 274, 275, 276, 276, 286, 305, 322, 324, 329, 334, 345, 353, 355, 356, 364, 368, 388, 399, 402, 405, 407, 410, 412, 412, 412, 414, 464, 467, 470, 472, 500, 500, 531, 533, 533, 533, 558, 565, 566, 567, 590, 593], "ζ = 1/2": [43, 43, 45, 45, 82, 82, 114, 114, 137, 137, 150, 150, 175, 175, 176, 176, 204, 204, 209, 209, 221, 221, 234, 234, 248, 248, 266, 266, 270, 270, 275, 275, 276, 276, 296, 296, 323, 323, 332, 332, 349, 349, 356, 356, 364, 364, 395, 395, 403, 403, 410, 410, 412, 412, 413, 413, 465, 465, 472, 472, 500, 500, 532, 532, 534, 534, 561, 561, 566, 566, 592, 592]}}, "density_of_states": {"bin_width_cm-1": 40, "percent_of_modes": [0, 1, 6, 10, 9, 10, 8, 5, 9, 7, 10, 6, 5, 7, 6, 0]}, "mean_frequency_cm-1": 320, "mean_frequency_by_element_cm-1": {"Na": 219, "Sn": 209, "O": 424}, "debye_temperature_of_the_mean_frequency_K": 614, "widest_gap_cm-1": 0, "zero_point_energy_meV_per_atom": 59.5, "vibrational_free_energy_meV_per_atom": {"50 K": 59, "100 K": 58, "200 K": 49, "298 K": 33, "600 K": -56, "1000 K": -231}, "vibrational_entropy_J_per_K_mol_atoms": {"50 K": 0.9, "100 K": 4.3, "200 K": 12.7, "298 K": 20.0, "600 K": 35.4, "1000 K": 47.7}, "isochoric_heat_capacity_J_per_K_mol_atoms": {"50 K": 2.4, "100 K": 8.0, "200 K": 16.3, "298 K": 20.1, "600 K": 23.5, "1000 K": 24.4}, "isochoric_specific_heat_at_298_K_J_per_g_K": 0.567, "mean_on_site_force_constant_N_per_m": {"Na": 72, "Sn": 409, "O": 182}, "rms_displacement_along_one_axis_at_298_K_Å": {"Na": 0.101, "Sn": 0.06, "O": 0.075}, "rms_displacement_along_one_axis_at_0_K_Å": {"Na": 0.062, "Sn": 0.03, "O": 0.054}, "rms_displacement_by_axis_at_298_K_Å": {"Na": {"a": 0.101, "b": 0.104, "c": 0.099}, "Sn": {"a": 0.057, "b": 0.057, "c": 0.067}, "O": {"a": 0.074, "b": 0.074, "c": 0.077}}}, "structure": {"cell": {"a": 5.53, "b": 9.587, "c": 11.031, "beta": 99.8}, "sites": [["Na", "4c", 0.25, 0.25, 0], ["Na", "4e", 0, 0.5853, 0.25], ["Na", "8f", 0.2369, 0.4212, 0.4998], ["Sn", "4e", 0, 0.2511, 0.25], ["Sn", "4e", 0, 0.9184, 0.25], ["O", "8f", 0.0954, 0.0847, 0.1438], ["O", "8f", 0.1472, 0.4009, 0.1431], ["O", "8f", 0.1488, 0.2304, 0.6444]], "relaxed_in": "r²SCAN", "starting_structure": "a calculated one from the Materials Cloud three-dimensional crystals database, as copied in the data set Massive Atomic Diversity"}, "ground_state": {"method": "r²SCAN", "program": "dft", "energy_above_hull_meV_per_atom": 0, "magnetic_order": "none"}, "notes_on_the_results": {"notes": ["The zone's boundary is listed only where a wave doubles the cell. The softest mode there has 60% of its kinetic energy on Sn, 22% on O and 18% on Na.", "The spectrum has no gap wider than 6 cm⁻¹."]}, "run_times": {"this_property": ["r²SCAN single point, 176 runs: from 9 s (24 atoms, 64 k-points) to 31 s (48 atoms, 32 k-points) on 16 vCPUs (AMD EPYC), summing to 61 min.", "r²SCAN DFPT permittivity and Born charges with their ground state (24 atoms, 32 k-points, further k-points of its own for the field's response): 22 s on 16 vCPUs (AMD EPYC).", "phonopy, phonon spectrum and thermal properties from given force constants (24 atoms): 13 s on 4 vCPUs (AMD EPYC).", "phonopy, phonon density of states from given force constants (24 atoms): 6 s on 4 vCPUs (AMD EPYC).", "phonopy, phonon dispersion from given force constants (24 atoms): 2 s on 4 vCPUs (AMD EPYC).", "Together these used 16 vCPU-hours."]}}